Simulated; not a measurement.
{"formula": "SrCePd2Sn4", "space_group": "Amm2", "property": "Bader charges", "method": {"name": "r²SCAN, with Bader's analysis of the density", "program": "our DFT code", "known_error": "In our tests on over 100 crystals, our DFT code's and VASP's mean charges of an element differed by 0.01 e in the median, and by about 0.3 e at most, in perchlorates, where our DFT code's match a calculation with all the electrons."}, "notes": ["Sites are numbered by element in the order of the structure's list, and are given only where an element's atoms differ by 0.05 e or more.", "A Bader charge is not an oxidation state: in a salt it's usually smaller, and in an alloy it also counts how the atoms share the space.", "Our own script averages the atoms' charges, and gives any maximum of the density on a bond between two like atoms of a non-metal or metalloid to those atoms.", "Electrons between the atoms, as in an electride, count as an atom's unless the density has a maximum there.", "The values leave out spin–orbit coupling.", "The remaining notes are on the crystal's structure and ground state.", "r²SCAN leaves the 4f electron of trivalent Ce at the Fermi level, which can make an insulator a metal. A partly filled 4f shell has several states in r²SCAN, and a calculation can end in one that is up to 0.1 eV per atom above the lowest.", "r²SCAN can give a metal moments that are too large, or that the real one lacks, and can choose the wrong order."], "caution": "The crystal's structure or ground state is in some doubt; see the notes after the results.", "structure": {"cell": {"a": 4.58, "b": 4.578, "c": 19.551}, "sites": [["Sr", "2a", 0, 0, 0], ["Ce", "2b", 0.5, 0, 0.2209], ["Pd", "2a", 0, 0, 0.7828], ["Pd", "2b", 0.5, 0, 0.4305], ["Sn", "2a", 0, 0, 0.3577], ["Sn", "2a", 0, 0, 0.6509], ["Sn", "2b", 0.5, 0, 0.5663], ["Sn", "2b", 0.5, 0, 0.8565]], "relaxed_in": "r²SCAN", "starting_structure": "a calculated one from the Open Quantum Materials Database"}, "values": {"mean_charges_e": {"Sr": 1.4, "Ce": 1.52, "Pd": -1.01, "Sn": -0.23}, "charges_of_unlike_sites_e": {"Pd1": -1.05, "Pd2": -0.98, "Sn1": 0.15, "Sn2": -0.58, "Sn3": -0.61, "Sn4": 0.14}, "mean_basin_volumes_Å3": {"Sr": 20.2, "Ce": 24.2, "Pd": 23.6, "Sn": 28.3}}, "ground_state": {"method": "r²SCAN", "program": "our DFT code", "energy_above_hull_meV_per_atom": 5, "magnetic_order": "antiferromagnetic", "kind_of_order_is_decided_in_this_method": false}, "notes_on_the_results": {"notes": ["The remaining notes are on the crystal's structure and ground state.", "The magnetic order is undecided, since the lowest states are too close to rank with confidence."]}, "run_times": {"this_property": ["Our DFT code, r²SCAN single point with Bader charges (16 atoms, 288 k-points, spin-polarised): 83 s on 16 vCPUs (AMD EPYC)."]}}